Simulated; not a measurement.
{"formula": "Ba2PdTeO6", "space_group": "C2/m", "property": "orbital make-up of the electronic states", "method": {"name": "r²SCAN, with Löwdin's projections of the states", "program": "our DFT code", "known_error": "In our tests on 61 crystals, our DFT code and VASP agreed within 0.05 eV on a centre and 1 point on a share nine times in ten, but another choice of orbitals often changes a share by 10 to 60% of itself, and typically moves a centre by 0.1 eV, or by 0.3 for an early metal's d and 0.7 for a metal's p."}, "notes": ["Our DFT code projects the states on free atoms' orbitals, made orthogonal by Löwdin's method, and our own script averages over energy, so counts and shares are approximate.", "A shell's centre is the mean energy of the middle 80% of its filled states, over all its element's atoms, and its marks are the means around their 10% and 90% points. Its count includes its share of the bonds, so a formally empty shell has one too.", "What a shell has below the lowest energy that is counted, as in the 2s bands of N, O and F, is left out, so its count can be short.", "Energies are from the valence-band top, and states are counted down to −12 eV, or −17 for Ba 5p and Te 5s. A shell may have gaps between its marks, so its centre is a mean and needn't be a level. Weight in a distant band can pull a mark far out, and the centre too.", "The shares of the highest filled and the lowest empty state are means over any states that are degenerate with them. Those within 0.3 eV can differ, since a flatter band nearby can outweigh that state.", "The rest of the states lies in shells that aren't named, such as most elements' outer s, or in no orbital, as between the atoms. Most metals' empty p shells aren't projected on, so their neighbours' counts and shares take in part of that weight.", "The empty d shell of Ba is projected on for the shares, and not for the counts.", "The d shell of Ba is wide enough to take in part of the neighbours' states, so its weight in the filled states can be too high.", "These states are calculated without spin–orbit coupling, which would split Ba 5p and Te 5p.", "The remaining notes are on the crystal's structure and ground state.", "r²SCAN can choose the wrong magnetic order, or give one to a crystal that really has none."], "caution": "The crystal's structure or ground state is in some doubt; see the notes after the results.", "values": {"filled_shells": {"Ba 5p": {"electrons_per_atom": 5.9, "centre_eV": -11.65, "lower_mark_eV": -11.9, "upper_mark_eV": -10.6}, "Pd 4d": {"electrons_per_atom": 8.5, "centre_eV": -2.55, "lower_mark_eV": -5.1, "upper_mark_eV": -0.7}, "Te 5s": {"electrons_per_atom": 0.7, "centre_eV": -9.99, "lower_mark_eV": -11.3, "upper_mark_eV": -8.1}, "Te 5p": {"electrons_per_atom": 1.2, "centre_eV": -6.19, "lower_mark_eV": -6.6, "upper_mark_eV": -4.4}, "O 2p": {"electrons_per_atom": 5.1, "centre_eV": -3.17, "lower_mark_eV": -6.4, "upper_mark_eV": -1.2}}, "shares_within_0.3_eV_of_the_valence_band_top_percent": {"O 2p": 56, "Pd 4d": 38, "Ba 5d": 2, "the rest": 4}, "shares_within_0.3_eV_of_the_conduction_band_bottom_percent": {"Pd 4d": 61, "O 2p": 28, "Ba 5d": 2, "Te 5s": 2, "Te 5p": 1, "the rest": 6}, "shares_of_the_highest_filled_state_percent": {"O 2p": 61, "Pd 4d": 36, "the rest": 3}, "shares_of_the_lowest_empty_state_percent": {"Pd 4d": 59, "O 2p": 31, "Te 5s": 3, "Ba 5d": 1, "the rest": 6}}, "structure": {"cell": {"a": 10.289, "b": 5.895, "c": 10.599, "beta": 111.39}, "sites": [["Ba", "4i", 0.1272, 0, 0.3828], ["Ba", "4i", 0.2729, 0, 0.8452], ["Pd", "4i", 0.4143, 0, 0.214], ["Te", "2a", 0, 0, 0], ["Te", "2d", 0, 0.5, 0.5], ["O", "4i", 0.2023, 0, 0.0623], ["O", "4i", 0.3803, 0, 0.6043], ["O", "8j", 0.0088, 0.2274, 0.135], ["O", "8j", 0.1148, 0.2702, 0.6219]], "relaxed_in": "r²SCAN", "starting_structure": "a calculated one from the Alexandria database"}, "ground_state": {"method": "r²SCAN", "program": "our DFT code", "energy_above_hull_meV_per_atom": 62, "magnetic_order": "antiferromagnetic"}, "notes_on_the_results": {"notes": ["The highest energy at which Ba 5p holds most of the states is −11.41 eV, and the next band begins 1.10 eV above that.", "The remaining notes are on the crystal's structure and ground state.", "The crystal's relaxation began in space group R-3m with 20 atoms in the primitive cell, and didn't keep that symmetry.", "Without a U, the gap in r²SCAN of a compound with moments on an open d shell can be several times too narrow."]}, "run_times": {"this_property": ["Our DFT code, r²SCAN single point with density of states, 2 runs (40 atoms, 45 k-points, 360-point k-mesh for the density of states, spin-polarised): 7.5 to 8.3 min each on 16 vCPUs (AMD EPYC).", "Of these, the runs added for the analysis of the shells (methods run: r²SCAN) used 2.2 vCPU-hours.", "Of these, the runs added for the analysis of the band edges (methods run: r²SCAN) used 2.0 vCPU-hours.", "A calculation may also rest on runs that weren't added for it."]}}